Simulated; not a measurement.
{"formula": "Y2AgAuS4", "space_group": "P-6m2", "property": "electronic permittivity and Born charges", "method": {"name": "HSE06 perturbation theory, with the ions held, on the structure from r²SCAN+rVV10", "program": "dft", "known_error": "In our tests of HSE06 on 19 crystals without moments, the electronic permittivity was typically 2% from the measured one, and at worst 35% too low."}, "notes": ["The indices and the reflectance, at normal incidence, hold well below the gap and above the vibrations, and the polarisability is by Clausius and Mossotti's relation. A single permittivity is a mean over directions, and the single index and the reflectance follow from the mean electronic permittivity. The principal indices are listed lowest first, and the birefringence is their spread.", "Tensors have x along a and y in the plane of a and b, and a Born tensor is that of the atom at its site's listed position, with a row for each direction of the field. An element's sites are numbered in the structure's order.", "The structure's stability wasn't tested in HSE06.", "The values leave out spin–orbit coupling.", "The remaining notes are on the crystal's structure and ground state.", "r²SCAN+rVV10 puts Cu's and Ag's filled d levels too high, so such a compound's gap is typically 0.6 to 1.1 eV too narrow, and can close.", "With spin–orbit coupling a gap in r²SCAN+rVV10 is usually too narrow, so it needn't be nearer the real one than the gap without."], "structure": {"cell": {"a": 4.046, "c": 14.884}, "sites": [["Ag", "1a", 0, 0, 0], ["Y", "2h", "1/3", "2/3", 0.2523], ["Au", "1f", "2/3", "1/3", 0.5], ["S", "2g", 0, 0, 0.157], ["S", "2i", "2/3", "1/3", 0.3469]], "relaxed_in": "r²SCAN+rVV10", "starting_structure": "a calculated one from the Open Quantum Materials Database"}, "values": {"electronic_permittivity": 5.03, "refractive_index": 2.24, "principal_refractive_indices": [2.15, 2.15, 2.418], "birefringence": 0.268, "reflectance_below_the_gap": 0.147, "electronic_polarisability_Å3_per_formula_unit": 28.9, "electronic_permittivity_tensor": [[4.62, 0, 0], [0, 4.62, 0], [0, 0, 5.85]], "born_charges_e": [{"site": "Ag", "mean": 0.6, "tensor": [[0.3, 0, 0], [0, 0.3, 0], [0, 0, 1.19]]}, {"site": "Y", "mean": 3.68, "tensor": [[4.11, 0, 0], [0, 4.11, 0], [0, 0, 2.82]]}, {"site": "Au", "mean": 0.2, "tensor": [[-0.07, 0, 0], [0, -0.07, 0], [0, 0, 0.73]]}, {"site": "S1", "mean": -2.14, "tensor": [[-2.21, 0, 0], [0, -2.21, 0], [0, 0, -2.0]]}, {"site": "S2", "mean": -1.93, "tensor": [[-2.01, 0, 0], [0, -2.01, 0], [0, 0, -1.78]]}]}, "ground_state": {"method": "r²SCAN+rVV10", "program": "dft", "energy_above_hull_meV_per_atom": 85, "magnetic_order": "none"}, "run_times": {"this_property": ["HSE06 single point (8 atoms, 50 k-points): 12 s on 16 vCPUs (AMD EPYC).", "HSE06 DFPT permittivity and Born charges with their ground state (8 atoms, 50 k-points, further k-points of its own for the field's response): 51 s on 32 vCPUs (AMD EPYC).", "Together these used 30 vCPU-minutes."]}}